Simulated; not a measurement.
{"material": "amorphous Ge₄₀Si₂₇Se₃₃", "nominal_atomic_percent": {"Ge": 40.0, "Se": 33.0, "Si": 27.0}, "how_its_cells_were_made": "A learned potential (a NEP) cooled 6 melts of about 100 atoms (starting temperature 1200 K) at 0.7 K/ps, under 0.3 GPa, and another, PET-MAD, annealed them. VASP, in r²SCAN+rVV10 without spin, then relaxed each glass's atoms and volume at 0 K. The melts were cooled under a load, which was chosen to bring six trial glasses near their measured densities. So fast a quench leaves more disorder than a real glass has, and the composition may really crystallise or unmix.", "cells": 6, "density": {"method": "The volume that VASP's r²SCAN+rVV10 gave after the learned potential's quench.", "known_error": "It was about 4% under the measured density in 32 chalcogenide glasses and films.", "g_per_cm3": 4.23}, "thermal_conductivity": {"method": "Calculated by the harmonic theory of Allen and Feldman, in r²SCAN+rVV10 without spin, by our plane-wave PAW DFT code. That relaxed each cell's atoms again at its volume, to 0.003 eV/Å, and found its force constants by perturbation theory, at 300 eV and Γ. They were interpolated to 4×4×4 wavevectors, with the long-ranged forces of the Born charges. Those forces are left out in cells 1, 4 and 5, and the levels there are smeared by 0.05 eV. A mode's diffusivity sums its couplings to the others by the heat flux, and we gave that sum's delta function a Gaussian's standard deviation of 0.55 to 0.58 meV, which is four spacings of the lower half of the modes. The modes have Bose–Einstein statistics, and the structure is frozen at every temperature. Anharmonicity, the long free paths of sound waves, any electrons' heat and a film's interfaces are left out.", "known_error": "It usually reads low, and it failed its check on changes. For about 35 chalcogenide glasses and films at room temperature, it gave a median of about 0.75 of the measured value, and 0.6 to 1.15 for eight in ten. Most bulk selenides read about 0.7, as did Ge₂Sb₂Te₅, the best-measured film, while one laboratory's films and two Te-rich glasses mostly read high. It followed the changes among bulk Ge–Ga–Se glasses, but among like tellurides it did worse than assuming none. Other temperatures are unchecked, and many such glasses soften or crystallise below 600 K.", "numerical_tests": "In tests on about ten chalcogenide cells, another k-point moved the value at 300 K by up to 4%, and the recommended 500 eV by about 1% at most. Leaving out the Born charges' forces lowered it by 2 to 6%. VASP's force constants, with our own sum, gave 7% more in one cell. Twice the atoms moved GeSe₂'s by −1 ± 3%.", "at_300_k_w_per_m_k": 0.252, "its_standard_error_over_the_cells": 0.004, "by_cell_at_300_k_w_per_m_k": {"1": 0.26, "2": 0.25, "3": 0.254, "4": 0.261, "5": 0.235, "6": 0.249}, "thermal_diffusivity_at_300_k_mm2_per_s": 0.165, "by_temperature_w_per_m_k": {"100 K": 0.211, "150 K": 0.233, "200 K": 0.243, "250 K": 0.249, "300 K": 0.252, "400 K": 0.255, "500 K": 0.256, "600 K": 0.257}, "notes_on_the_results": {"cautions": ["Cell 1: Its response to a field was very uneven, or off by over 10% by the program's estimate, so it was run again without the field."]}}, "minimum_thermal_conductivity": {"method": "Cahill and Pohl's formula, for comparison, with the speeds of sound from Voigt's averages of VASP's r²SCAN+rVV10 elastic constants. For those a learned potential proposed how the ions follow a strain.", "known_error": "It reads high. For about 35 chalcogenides, the value at 300 K was a median 1.3 times the measured one, and 1.1 to 2.1 for eight in ten. Such cells' Young's moduli average about 14% under the measured ones, so the speeds are probably a little low.", "longitudinal_and_transverse_speeds_km_per_s": [3.94, 2.29], "at_300_k_w_per_m_k": 0.53, "at_high_temperature_w_per_m_k": 0.56}, "thermodynamics": {"method": "Our harmonic sums over the same r²SCAN+rVV10 modes of our DFT code, at constant volume.", "known_error": "They weren't checked against measurements. They leave out anharmonicity, expansion, the glass transition and the configurational entropy.", "heat_capacity_j_per_g_k": {"100 K": 0.226, "150 K": 0.288, "200 K": 0.324, "250 K": 0.346, "300 K": 0.36, "400 K": 0.375, "500 K": 0.383, "600 K": 0.387}, "vibrational_entropy_at_300_k_j_per_k_and_mole_of_atoms": 32.9, "zero_point_energy_mev_per_atom": 37.5}, "vibrations": {"method": "Our sums over the same harmonic r²SCAN+rVV10 modes and Allen–Feldman diffusivities of our DFT code, with the cells pooled. A participation ratio is 1 where all atoms share a mode's energy equally.", "known_error": "They weren't checked against measurements. In four cells of various glasses, VASP's wavenumbers agreed within about 5 cm⁻¹ (root mean square). So small a cell describes the lowest band poorly, and overstates a localised mode's participation ratio.", "columns": ["per cent of the modes", "their mean diffusivity in mm²/s", "per cent of the conductivity at 300 K", "their mean participation ratio at Γ", "per cent of the infrared intensity at Γ, by the Born charges of cells 2, 3 and 6"], "by_wavenumber_per_cm": {"0 to 50": [6.2, 0.516, 21.3, 0.25, 1.4], "50 to 100": [22.3, 0.277, 40.8, 0.41, 6.3], "100 to 150": [17.1, 0.181, 20.1, 0.42, 7.6], "150 to 200": [10.4, 0.135, 8.9, 0.32, 10.6], "200 to 250": [12.0, 0.068, 4.9, 0.23, 15.9], "250 to 300": [9.0, 0.035, 1.8, 0.15, 11.6], "300 to 350": [4.3, 0.014, 0.3, 0.06, 5.0], "350 to 400": [8.2, 0.026, 1.1, 0.08, 19.7], "400 to 450": [6.6, 0.017, 0.5, 0.06, 15.0], "450 to 500": [3.1, 0.013, 0.2, 0.05, 6.3], "500 to 550": [0.8, 0.003, 0.0, 0.04, 0.6]}}, "dielectric_response": {"method": "Perturbation theory in r²SCAN+rVV10 by our DFT code, on one shifted k-point, with the ions' part from the harmonic modes at Γ. One soft mode can dominate that part in a cell, so these are medians over cells 2, 3 and 6.", "known_error": "These weren't checked against measurements, and defect levels in a quenched cell's gap can inflate them. In 99 chalcogenide cells the electronic constant was a median 6% above that of a method in VASP, and the static one 9%. In cells 2, 3 and 6, the program warned that the k-points may be too few for this response.", "electronic_dielectric_constant": 11.7, "static_dielectric_constant": 16.3, "mean_born_charges_e": {"Ge": 0.83, "Se": -1.85, "Si": 0.99}}, "run_times": ["r²SCAN+rVV10 relaxation, perturbation theory with a field and Allen–Feldman sums in our DFT code, 4 runs (100 atoms): 672 to 784 s each on 16 vCPUs (AMD EPYC).", "r²SCAN+rVV10 relaxation, perturbation theory and Allen–Feldman sums in our DFT code, 3 runs (100 atoms): 656 to 679 s each on 16 vCPUs (AMD EPYC)."]}